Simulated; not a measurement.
{"formula": "Hf2ZrTaCo8", "space_group": "R3m", "property": "relaxed structure and formation energy", "method": {"name": "r²SCAN", "program": "dft", "known_error": "On magnetic metals in our tests, it missed measured formation enthalpies by 0.08 eV per atom and volumes by 2% on average. Its competing phases and elements may have used any of our builds. Put on one zero, their energies agreed within 0.13 meV per atom in nine of ten, but about one magnetic run in fifty ended in another state."}, "notes": ["A learned potential took the relaxation's first steps, and DFT finished it. No distortion of lower symmetry was looked for, except any that an order of spins or orbitals brings, so the crystal may be unstable against one.", "The values with spin–orbit coupling rest on a further run, with no atom moved and the spins started along c. All the others leave it out.", "The hull is built from a list of measured and predicted phases of these elements, in the same method. Most of those were relaxed by a learned potential and then loosely by DFT, which in a few left the potential's cell as it was.", "In our tests the cohesive energies of 22 transition metals missed by 0.4 eV per atom on average, and a compound carries its elements' errors in proportion.", "The states at the Fermi level are averaged over about 0.1 eV.", "A label such as Hf1 counts that element's sites, in the structure's order.", "Our list of phases has no other structure of this formula, so none was compared.", "r²SCAN puts the magnetic metals Cr, Fe and Co too low in energy beside many of their compounds, so one that has been made can seem unstable, most of all where that element is among its competing phases. In our tests, the formation energies of CoSb, Co₂P, Zr₂Co, HfCo₂, FeGe, FeSi and Cr₃Si lay about 0.1 to 0.2 eV per atom above measured ones, but those of Pt's alloys with Cr or Fe (CrPt₃, FePt, FePt₃ and Fe₃Pt) lay about as far below.", "r²SCAN can give a metal moments that are too large, or that the real one lacks, and can choose the wrong order."], "values": {"formation_energy_eV_per_atom": -0.195, "energy_above_hull_meV_per_atom": 63, "cohesive_energy_eV_per_atom": 5.54, "band_gap_eV": 0.0, "states_at_fermi_level_per_eV_per_atom": 0.64, "unenhanced_sommerfeld_coefficient_mJ_per_K2_per_mol_of_atoms": 1.5, "density_g_per_cm3": 11.29, "volume_Å3_per_atom": 13.49, "magnetic_order": "ferromagnetic", "kind_of_order_is_decided_in_this_method": true, "net_moment_μB_per_formula_unit": 8.95, "formation_energy_with_spin_orbit_eV_per_atom": -0.199, "band_gap_with_spin_orbit_eV": 0.0, "states_at_fermi_level_with_spin_orbit_per_eV_per_atom": 0.62, "dimensions_of_bonding": 3, "is_polar": true, "nearest_neighbours_Å": {"Co–Co": 2.42, "Zr–Co": 2.8, "Ta–Co": 2.81, "Hf–Co": 2.83}, "neighbours": {"Hf1": "12 Co (6 at 2.83, 3 at 2.86 and 3 at 2.89 Å), 1 Ta at 2.96 Å and 3 Hf at 2.99 Å", "Hf2": "12 Co at 2.85 Å, 3 Hf at 2.99 Å and 1 Zr at 3.01 Å", "Zr": "12 Co (3 at 2.80, 3 at 2.84 and 6 at 2.86 Å), 3 Ta at 2.95 Å and 1 Hf at 3.01 Å", "Ta": "12 Co (3 at 2.81, 3 at 2.84 and 6 at 2.86 Å), 3 Zr at 2.95 Å and 1 Hf at 2.96 Å", "Co1": "6 Co (3 at 2.42 and 3 at 2.43 Å), 3 Ta at 2.84 Å and 3 Zr at 2.84 Å [icosahedron]", "Co2": "6 Co at 2.43 Å and 6 Hf (3 at 2.85 and 3 at 2.86 Å) [icosahedron]", "Co3": "6 Co at 2.43 Å, 1 Ta at 2.81 Å, 3 Hf (2 at 2.85 and 1 at 2.89 Å) and 2 Zr at 2.86 Å [icosahedron]", "Co4": "6 Co (1 at 2.42 and 5 at 2.43 Å), 1 Zr at 2.80 Å, 3 Hf (2 at 2.83 and 1 at 2.85 Å) and 2 Ta at 2.86 Å [icosahedron]"}, "lowest_mixture_of_other_formulas": [{"formula": "Zr6Co23", "space_group": "Fm-3m", "share_of_atoms": 0.403, "formation_energy_eV_per_atom": -0.195, "structure_is_from": "the Materials Project"}, {"formula": "HfCo", "space_group": "Pm-3m", "share_of_atoms": 0.265, "formation_energy_eV_per_atom": -0.412, "structure_is_from": "the Materials Project"}, {"formula": "TaCo", "space_group": "Pm-3m", "share_of_atoms": 0.167, "formation_energy_eV_per_atom": -0.207, "structure_is_from": "the Materials Project"}, {"formula": "Hf6Co23", "space_group": "Fm-3m", "share_of_atoms": 0.166, "formation_energy_eV_per_atom": -0.211, "structure_is_from": "the Materials Project"}], "energy_above_that_mixture_meV_per_atom": 63}, "structure": {"cell": {"a": 4.859, "c": 23.76}, "sites": [["Hf", "3a", 0, 0, 0], ["Hf", "3a", 0, 0, 0.377], ["Zr", "3a", 0, 0, 0.5036], ["Ta", "3a", 0, 0, 0.8754], ["Co", "3a", 0, 0, 0.1897], ["Co", "3a", 0, 0, 0.6894], ["Co", "9b", 0.1664, 0.8336, 0.773], ["Co", "9b", 0.1667, 0.8333, 0.2725]], "relaxed_in": "r²SCAN", "before_relaxation": {"source": "a calculated one, made by putting other elements into a structure from the Materials Project or the Crystallography Open Database and relaxing it with the learned potential PET-OMat", "space_group": "R3m", "cell": {"a": 4.832, "c": 23.687}, "sites": [["Hf", "3a", 0, 0, 0], ["Hf", "3a", 0, 0, 0.3764], ["Zr", "3a", 0, 0, 0.5028], ["Ta", "3a", 0, 0, 0.8768], ["Co", "3a", 0, 0, 0.1892], ["Co", "3a", 0, 0, 0.6891], ["Co", "9b", 0.1663, 0.8337, 0.7728], ["Co", "9b", 0.1666, 0.8334, 0.272]]}}, "notes_on_the_results": {"notes": ["The formation energy is relative to hcp Hf, ω-Zr (lower in r²SCAN than its usual form), bcc Ta and ferromagnetic fcc Co (lower in r²SCAN than its usual form)."]}, "run_times": {"relaxation_and_ground_state": ["The learned potential PET-OMat, first guess at the structure, which DFT may not use (12 atoms): 12 s on 4 vCPUs (AMD EPYC).", "r²SCAN single point, 10 runs (12 atoms): from 18 s (64 k-points, spin-polarised) to 51 s (256 k-points, spin-polarised, light settings) on 4 vCPUs (AMD EPYC), summing to 6.0 min.", "r²SCAN single point, 16 runs (spin-polarised): from 25 s to 75 s (both of those: 24 atoms, 128 k-points, light settings) on 16 vCPUs, summing to 11 min.", "r²SCAN relaxation, 5 runs (spin-polarised): from 24 s (12 atoms, 256 k-points, 7 steps) to 59 s (24 atoms, 128 k-points, 5 steps) on 16 vCPUs (AMD EPYC), summing to 3.2 min.", "r²SCAN single point with band energies (12 atoms, 784 k-points, bands at 154 k-points, spin-polarised): 68 s on 16 vCPUs (AMD EPYC).", "r²SCAN single point with density of states (12 atoms, 108 k-points, 864-point k-mesh for the density of states, spin-polarised): 28 s on 16 vCPUs (AMD EPYC).", "r²SCAN+SOC single point with density of states (12 atoms, 108 k-points, 864-point k-mesh for the density of states): 67 s on 16 vCPUs (AMD EPYC).", "Together these used 5.0 vCPU-hours."]}}